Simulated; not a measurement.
{"formula": "KSb2O4(PO4)", "space_group": "C2/c", "property": "spin–orbit splittings at the band edges", "method": {"name": "r²SCAN with spin–orbit coupling", "program": "dft", "known_error": "In our tests on 11 semiconductors with no atom heavier than tellurium, r²SCAN's split-off energies were typically 5% under the measured ones (in Carrier and Wei, arXiv:cond-mat/0403409), while its gaps are usually too narrow, and its spin splittings have had only one test against measurement (Sakano et al., arXiv:1205.3005)."}, "notes": ["The bands, and so the gap, were made self-consistent with spin–orbit coupling, with no atom moved.", "The crystal has an inversion, which with time reversal keeps every level twofold, so no band's spins are split.", "Coordinates of k are in the reciprocal axes of the conventional cell.", "The remaining notes are on the crystal's structure and ground state.", "The gap in r²SCAN is typically 20 to 30% too narrow, by our tests."], "values": {"r²SCAN_gap_without_the_coupling_eV": 3.29, "r²SCAN_gap_with_the_coupling_eV": 3.3, "valence_top_at": "near k = (0.42, 0.5, 0)", "conduction_bottom_at": "Γ", "valence_spin_splitting_meV": 0, "valence_spin_splitting_coefficient_α_eV_Å": 0, "conduction_spin_splitting_meV": 0, "conduction_spin_splitting_coefficient_α_eV_Å": 0}, "structure": {"cell": {"a": 12.338, "b": 7.111, "c": 15.078, "beta": 95.81}, "sites": [["K", "8f", 0.0282, 0.1209, 0.3843], ["Sb", "8f", 0.1768, 0.3686, 0.9369], ["Sb", "8f", 0.2483, 0.3729, 0.2533], ["P", "8f", 0.1011, 0.3871, 0.606], ["O", "8f", 0.0149, 0.3672, 0.9381], ["O", "8f", 0.1111, 0.4497, 0.1736], ["O", "8f", 0.1279, 0.1989, 0.6537], ["O", "8f", 0.1616, 0.1804, 0.8421], ["O", "8f", 0.1659, 0.4224, 0.3547], ["O", "8f", 0.1667, 0.1669, 0.0285], ["O", "8f", 0.1757, 0.4212, 0.5322], ["O", "8f", 0.1843, 0.1219, 0.2472]], "relaxed_in": "r²SCAN", "starting_structure": "a calculated one from the Materials Project"}, "ground_state": {"method": "r²SCAN", "program": "dft", "energy_above_hull_meV_per_atom": 0, "magnetic_order": "none"}, "notes_on_the_results": {"notes": ["Without the coupling, neither edge is a threefold level that lies clear of the other bands, so no split-off energy is given."]}, "run_times": {"this_property": ["r²SCAN+SOC single point with band energies (48 atoms, 16 k-points, with a search for the band edges over many further k-points): 48 s on 16 vCPUs (AMD EPYC)."]}}